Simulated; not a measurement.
{"formula": "Zr2Ni", "space_group": "I4/mcm", "property": "relaxed structure and ground state", "method": {"name": "r²SCANh", "program": "dft", "in_general": "The crystal is relaxed with density functional theory in a plane-wave PAW code, using r²SCANh, a hybrid of r²SCAN with a tenth of exact exchange, with spin. DFT starts from a learned potential's guess (PET-MAD or PET-OMat) where that lies near the starting structure, and from the starting structure too where the guess goes far. A few collinear magnetic orders are tried wherever a moment survives, and the relaxation keeps the starting symmetry unless such an order lowers it. All this is at 0 K, for perfectly ordered crystals, without zero-point energy, spin–orbit coupling, a Hubbard U or long-range dispersion forces. Here r²SCAN relaxes each crystal first and searches its magnetic orders. r²SCANh then relaxes it again on a coarser k-mesh, and its energy is corrected to the usual mesh by the change that r²SCAN shows between the two. That leaves an error of about 2 meV per atom in an insulator, and up to 20 in a metal. Where both functionals give a crystal no moments and a gap of over 0.15 eV, and r²SCAN shows that the coarser mesh displaces its structure, that is corrected in the same way.", "caveats": ["Elemental Ni's magnetic order and energy are in doubt, since its d orbitals have several states. In our tests in HSE06, a ferromagnet of lower symmetry lay 0.05 eV per atom below the cubic one that was compared."]}, "notes": ["r²SCANh began from r²SCAN's result, and ran on a coarser k-mesh. Its energy is corrected to the usual mesh by the change that r²SCAN shows between the two, which in a metal leaves it uncertain by 5 to 20 meV per atom.", "Elemental Ni's magnetic order and energy are in doubt, since its d orbitals have several states. In our tests in HSE06, a ferromagnet of lower symmetry lay 0.05 eV per atom below the cubic one that was compared."], "values": {"volume_Å3_per_atom": 18.29, "density_g_per_cm3": 7.3, "formation_energy_eV_per_atom": -0.283, "band_gap_eV": 0.0, "magnetic_order": "none"}, "structure": {"cell": {"a": 6.435, "c": 5.299}, "sites": [["Zr", "8h", 0.1652, 0.6652, 0], ["Ni", "4a", 0, 0, 0.25]], "relaxed_in": "r²SCANh", "starting_structure": "a measured one from the Crystallography Open Database", "before_relaxation": {"space_group": "I4/mcm", "cell": {"a": 6.487, "c": 5.266}, "sites": [["Zr", "8h", 0.1641, 0.6641, 0], ["Ni", "4a", 0, 0, 0.25]]}}, "measured": ["Measured at an unlisted temperature: a = 6.487 Å and c = 5.266 Å (Zeitschrift für Physikalische Chemie (Frankfurt Am Main) 163, 219, 1989; COD 1539772). The relaxed volume is 1.0% smaller. In the measured cell, the relaxed fractional coordinates put every atom within 0.01 Å of its measured place."], "notes_on_the_results": {"notes": ["Relaxed Zr₂Ni: space group I4/mcm, 6 atoms in the primitive cell, 18.29 Å³ per atom, 7.30 g/cm³", "Neighbours: Zr has 4 Ni at 2.74 Å and 11 Zr (1 at 3.01, 2 at 3.07 and 8 at 3.40 Å). Ni has 2 Ni at 2.65 Å and 8 Zr at 2.74 Å.", "Formation energy: −0.283 eV per atom, from ω-Zr (space group P6/mmm; r²SCANh puts this form 13 meV per atom lower than hcp Zr) and ferromagnetic fcc Ni (space group Fm-3m).", "Magnetism: no moments. No lower state with moments came from a search in r²SCAN, or from a start with high spins in r²SCANh.", "r²SCAN had relaxed the crystal to 18.31 Å³ per atom.", "Band gap (r²SCANh): none, so it is a metal."]}, "run_times": {"this_calculation": ["r²SCAN single point, 19 runs: from 6 s (6 atoms, 320 k-points, light settings) to 3.2 min (6 atoms, 7×7×7 k-mesh, spin-polarised, light settings) on 4 vCPUs, summing to 23 min.", "r²SCAN relaxation (6 atoms, 7×7×7 k-mesh, 6 steps): 63 s on 4 vCPUs (Intel Xeon).", "r²SCANh single point, 3 runs (6 atoms, 5×5×5 k-mesh): from 23 s to 2.1 min (spin-polarised) on 16 vCPUs (AMD EPYC), summing to 4.1 min.", "r²SCANh relaxation (6 atoms, 5×5×5 k-mesh, 6 steps): 3.5 min on 16 vCPUs (AMD EPYC).", "Together these used 3.7 vCPU-hours."]}}